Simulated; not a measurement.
{"formula": "CaMg14Zr", "space_group": "P-6m2", "property": "electric field gradients and quadrupole couplings", "method": {"name": "r²SCAN", "program": "dft", "known_error": "In our tests on 74 crystals, 83 quadrupole couplings of various elements lay typically 10% from the measured ones, and within 25% four times in five, though small ones can be far off."}, "notes": ["The gradients are for atoms at rest. Vzz is the tensor's principal value of largest size. A coupling is the size of eQVzz/h, for the isotope's tabulated quadrupole moment Q (Stone, IAEA, INDC(NDS)-0833, 2021). A site's number counts its element's sites in the structure's order."], "caution": "Some of these results are doubtful; see the notes after them.", "values": {"sites": {"Ca": {"Vzz_1e21_V_per_m2": 2.02, "asymmetry": 0.0, "isotope": "43Ca", "quadrupole_coupling_size_MHz": 1.99, "highest_NQR_line_MHz": 0.426}, "Mg1": {"Vzz_1e21_V_per_m2": -0.18, "asymmetry": 0.0, "Vzz_axis": "along c", "isotope": "25Mg", "quadrupole_coupling_size_MHz": 0.854, "highest_NQR_line_MHz": 0.256}, "Mg2": {"Vzz_1e21_V_per_m2": 0.52, "asymmetry": 0.93, "Vzz_axis": "at right angles to c", "isotope": "25Mg", "quadrupole_coupling_size_MHz": 2.49, "highest_NQR_line_MHz": 0.666}, "Mg3": {"Vzz_1e21_V_per_m2": -1.68, "asymmetry": 0.21, "Vzz_axis": "at right angles to c (towards a neighbouring Zr)", "isotope": "25Mg", "quadrupole_coupling_size_MHz": 8.09, "highest_NQR_line_MHz": 2.41}, "Mg4": {"Vzz_1e21_V_per_m2": -0.63, "asymmetry": 0.42, "Vzz_axis": "towards a neighbouring Zr", "isotope": "25Mg", "quadrupole_coupling_size_MHz": 3.02, "highest_NQR_line_MHz": 0.876}, "Zr": {"Vzz_1e21_V_per_m2": 3.25, "asymmetry": 0.0, "isotope": "91Zr", "quadrupole_coupling_size_MHz": 13.8, "highest_NQR_line_MHz": 4.15}}}, "structure": {"cell": {"a": 6.515, "c": 10.268}, "sites": [["Ca", "1a", 0, 0, 0], ["Mg", "2h", "1/3", "2/3", 0.2476], ["Mg", "3j", 0.5041, 0.4959, 0], ["Mg", "3k", 0.5014, 0.4986, 0.5], ["Mg", "6n", 0.8331, 0.1669, 0.2583], ["Zr", "1b", 0, 0, 0.5]], "relaxed_in": "r²SCAN", "starting_structure": "a calculated one from the Alexandria database"}, "ground_state": {"method": "r²SCAN", "program": "dft", "energy_above_hull_meV_per_atom": 65, "magnetic_order": "none"}, "notes_on_the_results": {"notes": ["At Mg1, a coarser mesh of k-points changes the gradient by 6%.", "At Ca and Zr, a coarser mesh of k-points may change the gradient by up to a quarter, or by 0.04 × 10²¹ V/m² where it is small.", "Where the asymmetry is near 1, Vzz's sign and axis say little.", "The remaining notes are on the crystal's structure and ground state.", "Learned potentials relaxed some other structures of this formula and put them higher, and DFT didn't calculate them, so one may still be lower."]}, "run_times": {"this_property": ["r²SCAN single point with electric field gradients (16 atoms, 700 k-points): 11 s on 16 vCPUs (AMD EPYC).", "r²SCAN single point with electric field gradients (16 atoms, 320 k-points): 44 s on 4 vCPUs (Intel Xeon).", "Together these used 5.9 vCPU-minutes."]}}